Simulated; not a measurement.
{"formula": "BaPbSi2O6", "space_group": "Cmcm", "property": "effective masses", "method": {"name": "r²SCAN without spin–orbit coupling or phonons, as the bare bands' conductivity masses, averaged over each edge's carriers at 300 K", "program": "The DFT code and BoltzTraP2 26.3.1"}, "notes": ["A carrier's mass is the harmonic mean over directions.", "The distance to the next band is the least at one k-point, among the states within 0.1 eV of the edge.", "Spin–orbit coupling on its heavy atoms can change the masses markedly.", "Coordinates of k are in the reciprocal axes of the conventional cell.", "The remaining notes are on the crystal's structure and ground state.", "The gap in r²SCAN is typically 20 to 30% too narrow, by our tests.", "With spin–orbit coupling a gap in r²SCAN is usually too narrow, so it needn't be nearer the real one than the gap without."], "caution": "Some of these results are doubtful; see the notes after them.", "structure": {"cell": {"a": 5.527, "b": 15.481, "c": 7.326}, "sites": [["Ba", "4c", 0, 0.281, 0.25], ["Pb", "4c", 0, 0.5743, 0.25], ["Si", "8f", 0, 0.1043, 0.5298], ["O", "4a", 0, 0, 0], ["O", "4c", 0, 0.876, 0.25], ["O", "16h", 0.2422, 0.1476, 0.0504]], "relaxed_in": "r²SCAN", "starting_structure": "a measured one from the Crystallography Open Database"}, "values": {"electron_mass_mₑ": 0.89, "electron_masses_by_direction_mₑ": {"along a": 0.64, "along c": 0.76, "along b": 2.0}, "electron_density_of_states_mass_mₑ": 1.5, "effective_density_of_conduction_states_at_300_K_per_cm3": 4.6e+19, "conduction_bottom_at": "near k = (0, 1, 0.24)", "distance_to_the_next_conduction_band_eV": 0.29, "hole_mass_mₑ": 3.6, "hole_masses_by_direction_mₑ": {"along a": 1.4, "along c": 13, "along b": 36}, "hole_density_of_states_mass_mₑ": 8.1, "effective_density_of_valence_states_at_300_K_per_cm3": 5.8e+20, "valence_top_at": "zone-boundary point k = (0.5, 0.5, 0)", "distance_to_the_next_valence_band_eV": 0.0}, "ground_state": {"method": "r²SCAN", "program": "dft", "energy_above_hull_meV_per_atom": 0, "magnetic_order": "none"}, "notes_on_the_results": {"notes": ["With spin–orbit coupling the conduction bottom is at Γ, so the electrons' masses may differ from these."], "on_the_method": {"known_error": "We have no test on bands as narrow as its holes', whose masses depend strongly on the functional, and whose real carriers often hop as small polarons."}}, "run_times": {"this_property": ["r²SCAN single point with band energies, 6 runs (20 atoms, 36 k-points): from 9 s (bands at 37 k-points) to 22 s (bands at 320 k-points) on 16 vCPUs (AMD EPYC), summing to 1.8 min.", "r²SCAN single point with band energies (20 atoms, 36 k-points, bands at 1 k-point): 15 s on 4 vCPUs (AMD EPYC).", "BoltzTraP2, band interpolation and Boltzmann transport (20 atoms, 7 bands, 530 irreducible k-points): 16 s on 4 vCPUs (AMD EPYC).", "Together these used 31 vCPU-minutes."]}}